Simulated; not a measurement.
{"material": "Os on BP(110)", "family": "semiconductors under one contact", "design": {"semiconductor": "BP", "face": "(110)", "contact": "Os"}, "name": "Os on BP(110)", "semiconductor": "BP", "semiconductor_face": "(110)", "contact": "Os", "contact_structure": "hcp", "contact_space_group": "P6_3/mmc", "spin": "none, so any magnetic order is left out", "terminating_element": null, "segregated_element": null, "method": "Periodic cells of alternating semiconductor and contact, each with two interfaces and its own orientation of the contact, which takes the strain. The learned potential PET-MAD chose each cell's endings and arrangement. Our DFT code then relaxed all but the semiconductor's middle in r²SCAN (PAW, 480 eV). A barrier joins r²SCAN's Fermi level to the bulk's HSE06 band edges through the electrostatic potential in that middle, with spin–orbit coupling in the valence edge. It and the interface energy are means of the cell's two interfaces. The interface energy is against the bulk semiconductor and the strained contact, whose strain energy is the learned potential's, at the chemical potentials given, which are in the middle of any range that is left free, and against the pure element for any added atoms. That with no reservoir has each cell at the potentials that favour it least, of those that the two crystals allow. A relaxation has settled once its forces are under 0.12 eV/Å and the next step promises under 0.03 eV, or once they are under 0.35 eV/Å and two steps have gained under 0.03 eV.", "check_against_measurements": {"summary": "The calculated electron barriers were compared with 84 published values, for cleanly laid metals and a few silicides on 16 semiconductors, and their difference between two semiconductors under one contact was 0.42 eV off (root mean square), or 0.38 eV without two partly finished cases. Diamond, SiC, GaN and ZnO were then set aside, as their barriers had been 0.6 to 1.2 eV off in separate checks of changing the contact, and on the other eleven it was 0.30 eV off, against 0.58 eV for predicting none, with barriers that were 0.16 eV too low on average, and nearly 0.4 eV on ZnS, ZnTe and CdTe. The difference between two contacts on one III–V crystal was worse than predicting none, and so was that between two nitrides or other such compounds on Si or Ge. On Ge, counting a later comparison, six of the seven contacts that were calculated under 0.35 eV measure 0.49 to 0.60. The ordered alloys, InAs, GaSb, AlSb, AlP, BP, BAs, BeTe, CdSe, the polar faces of CdS, compound contacts on any of these but Si and Ge, hole barriers, interface energies and the effect of changing the face are unchecked.", "properties": {"electron barrier": {"bar": "missed, with an error in a change of 0.42 eV, against a bar of 0.40 and 1.50 for predicting no change, once two partly finished cases are counted", "least_change_taken_as_resolved": "0.45 eV"}}, "failed": {"a barrier's change between two contacts on one III–V crystal": "an error in a change of 0.22 eV, against a bar of 0.40 and 0.17 for predicting no change", "a barrier's change between two nitrides or other such compounds on Si or Ge": "an error in a change of 0.36 eV, against a bar of 0.40 and 0.26 for predicting no change"}}, "notes": ["with one cell, the barrier is that of the arrangement found, and another search could give a different one", "every interface is clean and at 0 K; the search lets the outer 3 to 4 Å of each crystal mix, which for a reactive metal can take up most or all of the contact, as that may be only 11 Å thick", "the search is short and can miss the lowest arrangement, and the barriers have no image lowering or band bending", "the k-mesh is shifted to leave out the zone's centre, so states at a band's very edge aren't sampled; a negative barrier means that the Fermi level lies in the band, and its size is rough", "VASP supplied the band edges' small steps from the k-mesh to the true extrema, and the spin–orbit shift"], "electron_barrier_eV": 1.18, "hole_barrier_eV": 0.77, "hse06_band_gap_eV": 1.95, "interface_energy_J_per_m2": 2.53, "interface_energy_with_no_reservoir_J_per_m2": 2.59, "values_are": "means over the cells", "cells_without_a_result": 0, "barrier_standard_error_eV": 0.14, "barrier_standard_error_is": "from the 0.14 eV by which such a contact's cells usually scatter", "chemical_potentials_against_the_elements_eV": {"B": -0.48, "P": -0.48, "Os": 0.0}, "cells": [{"contact_face": "(10-10)", "contact_strains_percent": [4.8, -2.3], "area_angstrom2": 72.6, "formula": "B74Os72P75", "electron_barrier_eV": 1.18, "hole_barrier_eV": 0.77, "interface_energy_J_per_m2": 2.53, "k_mesh": [6, 2, 1], "largest_force_eV_per_angstrom": 0.155, "relaxation_settled": true, "thickest_mixed_layer_angstrom": 0.0, "contact_atoms": 72, "contact_atoms_over_3.6_angstrom_from_the_semiconductors": 48, "structure_from_the_learned_potential": {"lattice_angstrom": [[3.205, 4.532, 0.0], [-9.614, 9.064, 0.0], [-4.097, 0.709, 38.095]], "species": ["Os", "Os", "Os", "Os", "Os", "Os", "Os", "Os", "Os", "Os", "Os", "Os", "Os", "Os", "Os", "Os", "Os", "Os", "Os", "Os", "Os", "Os", "Os", "Os", "B", "P", "B", "B", "B", "P", "P", "P", "B", "P", "P", "B", "P", "P", "P", "P", "B", "B", "B", "B", "B", "P", "B", "P", "B", "B", "B", "P", "P", "P", "P", "B", "B", "P", "P", "P", "B", "P", "B", "B", "B", "P", "B", "P", "B", "P", "B", "P", "B", "P", "B", "P", "B", "P", "B", "P", "B", "P", "B", "P", "B", "P", "B", "P", "B", "P", "B", "P", "B", "P", "B", "P", "B", "P", "B", "P", "B", "P", "B", "P", "B", "P", "B", "P", "B", "P", "B", "P", "B", "P", "B", "P", "B", "P", "B", "P", "B", "P", "B", "P", "B", "P", "B", "P", "B", "P", "B", "P", "B", "P", "B", "P", "B", "P", "B", "P", "B", "P", "B", "P", "B", "P", "P", "P", "B", "B", "P", "P", "B", "B", "P", "B", "B", "B", "B", "P", "P", "B", "P", "P", "B", "P", "P", "B", "P", "B", "P", "P", "B", "Os", "Os", "Os", "Os", "Os", "Os", "Os", "Os", "Os", "Os", "Os", "Os", "Os", "Os", "Os", "Os", "Os", "Os", "Os", "Os", "Os", "Os", "Os", "Os", "Os", "Os", "Os", "Os", "Os", "Os", "Os", "Os", "Os", "Os", "Os", "Os", "Os", "Os", "Os", "Os", "Os", "Os", "Os", "Os", "Os", "Os", "Os", "Os"], "cartesian_positions_angstrom": [[-3.086, 3.903, -16.783], [-1.468, 6.189, -16.774], [-5.181, 8.494, -16.738], [0.656, 1.646, -16.703], [-3.58, 10.76, -16.72], [2.26, 3.924, -16.66], [-4.113, 6.194, -16.028], [-0.447, 3.903, -15.999], [-2.531, 8.459, -15.988], [1.188, 6.181, -15.943], [-6.234, 10.758, -15.914], [-7.851, 8.505, -15.9], [-5.868, 7.404, -14.447], [1.343, 2.737, -14.394], [-2.31, 5.034, -14.421], [-4.336, 9.606, -14.382], [-0.726, 7.292, -14.391], [-0.265, 0.416, -14.128], [0.26, 5.038, -13.644], [-4.913, 5.089, -13.651], [-3.306, 7.229, -13.625], [-1.339, 2.783, -13.578], [-6.88, 9.789, -13.531], [-5.099, 11.944, -13.516], [-1.506, 6.141, -12.635], [-3.155, 3.927, -12.437], [-5.094, 10.227, -12.337], [1.707, 5.734, -12.283], [-4.954, 6.737, -12.197], [-3.354, 8.907, -12.191], [-6.522, 7.991, -12.046], [-6.554, 12.78, -12.015], [-7.859, 11.351, -11.999], [0.187, 3.433, -11.995], [-1.535, 5.673, -10.62], [-3.187, 4.604, -10.532], [-4.775, 5.795, -10.429], [-7.966, 10.228, -10.375], [1.623, 5.558, -10.361], [-4.894, 10.122, -10.353], [0.002, 4.459, -10.334], [-3.19, 9.207, -10.31], [-9.538, 9.095, -10.294], [-6.474, 8.977, -10.296], [-1.575, 6.82, -8.942], [-3.192, 3.43, -8.93], [-1.613, 2.281, -8.841], [-3.165, 7.948, -8.847], [-4.775, 6.845, -8.801], [-4.848, 11.323, -8.776], [1.616, 2.286, -8.774], [-0.01, 3.371, -8.769], [-6.391, 12.466, -8.756], [-6.437, 7.879, -8.751], [-1.59, 5.679, -7.285], [-3.192, 4.539, -7.273], [-3.177, 9.067, -7.224], [1.587, 5.668, -7.222], [-4.784, 5.677, -7.225], [-4.813, 10.163, -7.206], [-0.008, 4.53, -7.202], [-8.004, 10.2, -7.187], [-0.0, 0.019, -7.185], [-6.42, 9.042, -7.179], [-4.808, 11.322, -5.608], [-6.408, 7.917, -5.593], [-1.596, 6.799, -5.641], [-3.199, 3.41, -5.64], [-4.794, 6.798, -5.61], [-3.193, 7.934, -5.617], [1.602, 2.275, -5.598], [-6.409, 12.466, -5.599], [-1.606, 2.27, -5.615], [-0.005, 3.404, -5.602], [-6.409, 9.064, -4.006], [-4.807, 10.197, -4.006], [-3.205, 4.532, -4.006], [-1.602, 5.665, -4.006], [-3.205, 9.064, -4.006], [-4.807, 5.665, -4.006], [0.0, 0.0, -4.006], [-8.012, 10.197, -4.006], [0.0, 4.532, -4.006], [1.602, 5.665, -4.006], [-4.807, 11.33, -2.403], [-6.409, 7.931, -2.403], [-1.602, 6.798, -2.403], [-3.205, 3.399, -2.403], [-4.807, 6.798, -2.403], [-3.205, 7.931, -2.403], [1.602, 2.266, -2.403], [-6.409, 12.463, -2.403], [-1.602, 2.266, -2.403], [0.0, 3.399, -2.403], [-6.409, 9.064, -0.801], [-4.807, 10.197, -0.801], [-3.205, 4.532, -0.801], [-1.602, 5.665, -0.801], [-3.205, 9.064, -0.801], [-4.807, 5.665, -0.801], [0.0, 0.0, -0.801], [-8.012, 10.197, -0.801], [0.0, 4.532, -0.801], [1.602, 5.665, -0.801], [-4.807, 11.33, 0.801], [-6.409, 7.931, 0.801], [-1.602, 6.798, 0.801], [-3.205, 3.399, 0.801], [-4.807, 6.798, 0.801], [-3.205, 7.931, 0.801], [1.602, 2.266, 0.801], [-6.409, 12.463, 0.801], [-1.602, 2.266, 0.801], [0.0, 3.399, 0.801], [-6.409, 9.064, 2.403], [-4.807, 10.197, 2.403], [-3.205, 4.532, 2.403], [-1.602, 5.665, 2.403], [-3.205, 9.064, 2.403], [-4.807, 5.665, 2.403], [0.0, 0.0, 2.403], [-8.012, 10.197, 2.403], [0.0, 4.532, 2.403], [1.602, 5.665, 2.403], [-4.807, 11.33, 4.006], [-6.409, 7.931, 4.006], [-1.602, 6.798, 4.006], [-3.205, 3.399, 4.006], [-4.807, 6.798, 4.006], [-3.205, 7.931, 4.006], [1.602, 2.266, 4.006], [-6.409, 12.463, 4.006], [-1.602, 2.266, 4.006], [0.0, 3.399, 4.006], [-6.425, 9.087, 5.596], [-4.807, 10.199, 5.601], [-3.199, 4.516, 5.621], [-1.595, 5.647, 5.614], [-3.203, 9.07, 5.572], [-4.808, 5.657, 5.571], [-0.004, -0.0, 5.605], [-8.024, 10.212, 5.644], [-0.003, 4.506, 5.644], [1.595, 5.659, 5.666], [-4.832, 6.839, 7.105], [-3.202, 7.911, 7.134], [-6.399, 12.461, 7.188], [-6.426, 7.965, 7.186], [-4.8, 11.335, 7.2], [-1.604, 6.785, 7.206], [-3.215, 3.373, 7.248], [-0.007, 3.373, 7.284], [1.606, 2.272, 7.3], [-1.609, 2.244, 7.336], [-4.867, 5.704, 8.65], [-3.175, 9.05, 8.678], [-3.274, 4.613, 8.741], [-6.377, 13.554, 8.774], [-6.391, 9.124, 8.784], [-4.755, 10.167, 8.792], [-1.617, 5.666, 8.821], [-0.03, 4.501, 8.869], [-8.01, 10.242, 8.994], [1.617, 5.567, 9.009], [-4.793, 6.852, 10.137], [-6.247, 12.334, 10.271], [-3.223, 7.908, 10.278], [-4.694, 11.243, 10.383], [-6.532, 8.062, 10.415], [-1.776, 6.556, 10.582], [-3.497, 4.072, 10.596], [-0.067, 3.64, 10.689], [1.594, 5.847, 11.019], [-7.906, 11.309, 11.508], [-1.803, 4.703, 11.988], [-0.159, 6.836, 12.003], [-4.007, 9.217, 12.021], [-9.471, 9.17, 12.042], [-5.469, 6.884, 12.091], [-6.687, 9.153, 12.596], [0.821, 4.562, 12.699], [-0.779, 2.384, 12.731], [-5.076, 11.428, 12.72], [-4.46, 4.625, 12.746], [-2.835, 6.952, 12.784], [-8.47, 10.347, 14.254], [-4.743, 8.073, 14.279], [-3.167, 10.296, 14.293], [-6.921, 12.57, 14.296], [-2.604, 3.515, 14.322], [-0.979, 5.769, 14.346], [-7.422, 8.059, 15.012], [-3.68, 5.787, 15.072], [-5.838, 10.32, 15.05], [-2.073, 8.046, 15.085], [1.66, 5.794, 15.096], [0.053, 3.51, 15.126], [-5.567, 6.908, 16.628], [-3.96, 9.17, 16.646], [-7.695, 11.437, 16.65], [-1.832, 4.637, 16.673], [-9.286, 9.175, 16.6], [-0.218, 6.912, 16.668], [-2.893, 6.903, 17.441], [-4.49, 4.645, 17.452], [-5.029, 11.443, 17.403], [0.85, 4.644, 17.449], [-6.631, 9.171, 17.414], [-0.756, 2.371, 17.453], [-4.767, 8.031, 18.98], [-3.167, 10.3, 18.986], [-6.887, 12.591, 18.987], [-1.022, 5.765, 19.019], [-8.494, 10.326, 18.993], [-2.622, 3.499, 19.046], [-2.096, 8.022, 19.792], [-3.687, 5.765, 19.8], [-7.432, 8.051, 19.764], [1.665, 5.785, 19.825], [-5.843, 10.308, 19.76], [0.058, 3.528, 19.835]]}, "structure_relaxed_in_r2scan": {"lattice_angstrom": [[3.205, 4.532, 0.0], [-9.614, 9.064, 0.0], [-4.133, 0.721, 38.073]], "species": ["Os", "Os", "Os", "Os", "Os", "Os", "Os", "Os", "Os", "Os", "Os", "Os", "Os", "Os", "Os", "Os", "Os", "Os", "Os", "Os", "Os", "Os", "Os", "Os", "B", "P", "B", "B", "B", "P", "P", "P", "B", "P", "P", "B", "P", "P", "P", "P", "B", "B", "B", "B", "B", "P", "B", "P", "B", "B", "B", "P", "P", "P", "P", "B", "B", "P", "P", "P", "B", "P", "B", "B", "B", "P", "B", "P", "B", "P", "B", "P", "B", "P", "B", "P", "B", "P", "B", "P", "B", "P", "B", "P", "B", "P", "B", "P", "B", "P", "B", "P", "B", "P", "B", "P", "B", "P", "B", "P", "B", "P", "B", "P", "B", "P", "B", "P", "B", "P", "B", "P", "B", "P", "B", "P", "B", "P", "B", "P", "B", "P", "B", "P", "B", "P", "B", "P", "B", "P", "B", "P", "B", "P", "B", "P", "B", "P", "B", "P", "B", "P", "B", "P", "B", "P", "P", "P", "B", "B", "P", "P", "B", "B", "P", "B", "B", "B", "B", "P", "P", "B", "P", "P", "B", "P", "P", "B", "P", "B", "P", "P", "B", "Os", "Os", "Os", "Os", "Os", "Os", "Os", "Os", "Os", "Os", "Os", "Os", "Os", "Os", "Os", "Os", "Os", "Os", "Os", "Os", "Os", "Os", "Os", "Os", "Os", "Os", "Os", "Os", "Os", "Os", "Os", "Os", "Os", "Os", "Os", "Os", "Os", "Os", "Os", "Os", "Os", "Os", "Os", "Os", "Os", "Os", "Os", "Os"], "cartesian_positions_angstrom": [[-3.097, 3.918, -16.778], [-1.474, 6.204, -16.771], [-5.207, 8.51, -16.738], [0.654, 1.667, -16.714], [-3.594, 10.781, -16.713], [2.256, 3.933, -16.672], [-4.117, 6.214, -16.05], [-0.458, 3.923, -16.025], [-2.536, 8.472, -16.006], [1.191, 6.193, -15.962], [-6.248, 10.785, -15.931], [-7.863, 8.521, -15.915], [-5.875, 7.407, -14.475], [1.351, 2.773, -14.431], [-2.316, 5.043, -14.409], [-4.348, 9.631, -14.387], [-0.722, 7.309, -14.383], [-0.232, 0.419, -14.161], [0.271, 5.059, -13.663], [-4.941, 5.11, -13.652], [-3.309, 7.258, -13.664], [-1.324, 2.776, -13.588], [-6.936, 9.804, -13.574], [-5.092, 11.963, -13.509], [-1.53, 6.182, -12.624], [-3.17, 3.944, -12.451], [-5.135, 10.236, -12.33], [1.739, 5.728, -12.283], [-4.944, 6.768, -12.195], [-3.368, 8.898, -12.191], [-6.539, 8.036, -12.045], [-6.542, 12.8, -11.979], [-7.825, 11.354, -11.99], [0.199, 3.425, -12.004], [-1.546, 5.674, -10.618], [-3.197, 4.607, -10.526], [-4.786, 5.807, -10.432], [-7.964, 10.257, -10.355], [1.617, 5.558, -10.356], [-4.921, 10.123, -10.351], [-0.006, 4.459, -10.345], [-3.199, 9.214, -10.316], [-9.529, 9.108, -10.275], [-6.498, 8.98, -10.28], [-1.588, 6.807, -8.934], [-3.209, 3.422, -8.924], [-1.624, 2.278, -8.838], [-3.173, 7.952, -8.846], [-4.78, 6.839, -8.796], [-4.853, 11.317, -8.772], [1.615, 2.296, -8.765], [-0.02, 3.375, -8.768], [-6.388, 12.474, -8.743], [-6.442, 7.88, -8.742], [-1.599, 5.679, -7.273], [-3.203, 4.538, -7.277], [-3.182, 9.06, -7.221], [1.58, 5.672, -7.22], [-4.791, 5.677, -7.221], [-4.815, 10.16, -7.206], [-0.016, 4.53, -7.2], [-8.01, 10.206, -7.182], [-0.006, 0.022, -7.178], [-6.428, 9.04, -7.171], [-4.811, 11.319, -5.607], [-6.41, 7.917, -5.589], [-1.595, 6.8, -5.634], [-3.202, 3.417, -5.641], [-4.796, 6.796, -5.608], [-3.192, 7.933, -5.614], [1.594, 2.276, -5.594], [-6.412, 12.467, -5.597], [-1.618, 2.267, -5.612], [-0.016, 3.403, -5.601], [-6.409, 9.064, -4.006], [-4.807, 10.197, -4.006], [-3.205, 4.532, -4.006], [-1.602, 5.665, -4.006], [-3.205, 9.064, -4.006], [-4.807, 5.665, -4.006], [0.0, 0.0, -4.006], [-8.012, 10.197, -4.006], [0.0, 4.532, -4.006], [1.602, 5.665, -4.006], [-4.807, 11.33, -2.403], [-6.409, 7.931, -2.403], [-1.602, 6.798, -2.403], [-3.205, 3.399, -2.403], [-4.807, 6.798, -2.403], [-3.205, 7.931, -2.403], [1.602, 2.266, -2.403], [-6.409, 12.463, -2.403], [-1.602, 2.266, -2.403], [0.0, 3.399, -2.403], [-6.409, 9.064, -0.801], [-4.807, 10.197, -0.801], [-3.205, 4.532, -0.801], [-1.602, 5.665, -0.801], [-3.205, 9.064, -0.801], [-4.807, 5.665, -0.801], [0.0, 0.0, -0.801], [-8.012, 10.197, -0.801], [0.0, 4.532, -0.801], [1.602, 5.665, -0.801], [-4.807, 11.33, 0.801], [-6.409, 7.931, 0.801], [-1.602, 6.798, 0.801], [-3.205, 3.399, 0.801], [-4.807, 6.798, 0.801], [-3.205, 7.931, 0.801], [1.602, 2.266, 0.801], [-6.409, 12.463, 0.801], [-1.602, 2.266, 0.801], [0.0, 3.399, 0.801], [-6.409, 9.064, 2.403], [-4.807, 10.197, 2.403], [-3.205, 4.532, 2.403], [-1.602, 5.665, 2.403], [-3.205, 9.064, 2.403], [-4.807, 5.665, 2.403], [0.0, 0.0, 2.403], [-8.012, 10.197, 2.403], [0.0, 4.532, 2.403], [1.602, 5.665, 2.403], [-4.807, 11.33, 4.006], [-6.409, 7.931, 4.006], [-1.602, 6.798, 4.006], [-3.205, 3.399, 4.006], [-4.807, 6.798, 4.006], [-3.205, 7.931, 4.006], [1.602, 2.266, 4.006], [-6.409, 12.463, 4.006], [-1.602, 2.266, 4.006], [0.0, 3.399, 4.006], [-6.425, 9.093, 5.595], [-4.801, 10.203, 5.601], [-3.202, 4.519, 5.612], [-1.595, 5.647, 5.61], [-3.199, 9.073, 5.566], [-4.807, 5.667, 5.575], [-0.001, 0.002, 5.601], [-8.024, 10.219, 5.641], [0.002, 4.514, 5.635], [1.604, 5.666, 5.667], [-4.824, 6.851, 7.107], [-3.193, 7.922, 7.126], [-6.397, 12.472, 7.185], [-6.416, 7.978, 7.187], [-4.792, 11.348, 7.199], [-1.604, 6.785, 7.194], [-3.215, 3.374, 7.229], [-0.009, 3.382, 7.277], [1.608, 2.283, 7.29], [-1.606, 2.248, 7.333], [-4.86, 5.716, 8.643], [-3.163, 9.06, 8.657], [-3.274, 4.604, 8.725], [-6.364, 13.567, 8.783], [-6.369, 9.136, 8.78], [-4.736, 10.183, 8.784], [-1.635, 5.669, 8.809], [-0.043, 4.51, 8.864], [-7.996, 10.259, 8.981], [1.609, 5.566, 8.998], [-4.772, 6.85, 10.148], [-6.207, 12.354, 10.304], [-3.242, 7.946, 10.271], [-4.643, 11.232, 10.404], [-6.56, 8.135, 10.414], [-1.796, 6.543, 10.561], [-3.556, 4.076, 10.58], [-0.105, 3.674, 10.704], [1.54, 5.905, 10.989], [-7.877, 11.388, 11.601], [-1.872, 4.741, 11.976], [-0.207, 6.874, 12.025], [-4.083, 9.258, 12.024], [-9.542, 9.21, 12.065], [-5.549, 6.94, 12.073], [-6.75, 9.196, 12.622], [0.767, 4.593, 12.702], [-0.818, 2.425, 12.702], [-5.14, 11.45, 12.73], [-4.524, 4.662, 12.709], [-2.896, 6.985, 12.77], [-8.528, 10.357, 14.243], [-4.814, 8.081, 14.279], [-3.208, 10.325, 14.278], [-6.985, 12.578, 14.294], [-2.651, 3.542, 14.322], [-1.051, 5.806, 14.353], [-7.473, 8.081, 15.003], [-3.725, 5.813, 15.046], [-5.885, 10.341, 15.039], [-2.129, 8.08, 15.062], [1.609, 5.812, 15.085], [0.0, 3.533, 15.097], [-5.617, 6.932, 16.623], [-4.004, 9.197, 16.644], [-7.739, 11.467, 16.635], [-1.877, 4.662, 16.66], [-9.331, 9.202, 16.601], [-0.268, 6.944, 16.665], [-2.942, 6.932, 17.411], [-4.54, 4.673, 17.43], [-5.074, 11.468, 17.39], [0.805, 4.671, 17.422], [-6.681, 9.196, 17.4], [-0.794, 2.402, 17.429], [-4.807, 8.059, 18.97], [-3.212, 10.327, 18.981], [-6.934, 12.62, 18.972], [-1.07, 5.799, 18.987], [-8.536, 10.355, 18.978], [-2.667, 3.529, 19.021], [-2.143, 8.046, 19.766], [-3.729, 5.797, 19.764], [-7.482, 8.077, 19.738], [1.619, 5.812, 19.787], [-5.89, 10.335, 19.735], [0.015, 3.56, 19.803]]}}], "notes_on_the_results": {"notes": ["the search could add or remove atoms at the chemical potentials given, as if from a reservoir, and the interface energy includes what that gained; had the two crystals been their only source, with pure elements left over, the same cells would give 2.59 J/m², or less if those elements reacted in turn"]}, "run_times": ["structure search with the learned potential PET-MAD, 3 runs (197 to 221 atoms): 670 to 1,381 s each on 16 vCPUs (AMD EPYC, Intel Xeon).", "r²SCAN relaxation in our DFT code (221 atoms): 347 s on 16 vCPUs (AMD EPYC).", "r²SCAN single point in our DFT code (221 atoms): 986 s on 16 vCPUs (AMD EPYC)."]}